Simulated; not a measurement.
{"material": "amorphous SiO₂/largely crystalline HfO₂ with an oxide layer of 50% Mo and 50% Pr", "family": "dipole layers between amorphous silica and largely crystalline hafnia", "design": {"dopant": "Pr", "codopant": "Mo", "share": 50}, "added_cations_1e14_per_cm2": {"Mo": 3.63, "Pr": 3.63}, "method": "Learned potentials made this structure. NEP89 quenched the two films, and PET-MAD relaxed them, and then, with every mass set to 25 u, melted the middle of the stack at 5000 K, held it at 3200 K for 4.5 ps, cooled it to 1400 K in 9 ps and then to 100 K, and relaxed it. r²SCAN in our DFT code at 500 eV (PAW, Γ point, dipole correction) then relaxed it for up to 12 steps, towards 0.12 eV/Å. Atoms tagged 0 stayed where the potentials put them, and those tagged 2 moved as one body. The undoped stacks' and crystalline oxides' values were calculated beforehand in our DFT code, with the same PAW files. A threshold shift is the vacuum step of a blank, which is the same stack with a layer of HfO₂, less this stack's. The learned potential is poor for open 4f shells, so it melted La in place of Pr, and only the DFT relaxation tells the two apart. There Pr is trivalent, with its 4f electrons held in the core, so their levels are left out of the gap.", "check_against_measurements": "This method missed its check: for six elements, differences between mean shifts were 0.32 V off, where 0.25 was allowed and predicting no change gives 0.44. That supports a large change's direction, and not its size. The other quantities are unchecked. No measured shift was compared for Mo. No measured shift was compared for Pr.", "limits": "There is no silicon channel, gate metal or fixed charge, and the layer was put at the interface by hand. The potentials have no explicit long-range electrostatics. PET-MAD's energies favour large dipoles more than r²SCAN's do, so it probably exaggerates differences between layers. The slab's free faces can set its gap. The melt's height is fixed by an assumed volume for each oxide, which the added thickness mostly repeats.", "note": "This is one small glass. Its step scatters from glass to glass by 0.6 to 1.2 V, depending on the layer, so only the mean of many is a prediction. A state's shares are as our DFT code divides it among the atoms, and another division would give other shares.", "caution": "Some of these results are doubtful; see the notes after them.", "zero_of_the_shifts": "The blank only adds HfO₂ to HfO₂, which should shift nothing, yet its vacuum step lies 0.26 ± 0.05 V from that of the stack with no layer, for an unknown cause. So the zero of these shifts is unsure by about that much, and those from the blank were mostly more negative than the measured ones.", "threshold_shift_of_all_cells_V": {"mean": -0.447, "standard_error": 0.077, "cells": 127, "mean_from_the_stack_with_no_layer": -0.185}, "r2SCAN": {"vacuum_step_hafnia_less_silica_eV": 0.093, "slab_gap_eV": 1.162, "highest_filled_state_shares": {"O": 0.94, "Si": 0.0, "Hf": 0.05, "Mo": 0.0, "Pr": 0.0}, "lowest_empty_state_shares": {"O": 0.39, "Si": 0.03, "Hf": 0.0, "Mo": 0.59, "Pr": 0.0}, "threshold_shift_V": -1.475, "largest_force_left_eV_per_angstrom": 1.088, "dopants": {"Mo": {"effective_coordination_number": 4.63, "oxygen_bond_angstrom": 1.831, "share_of_its_oxygens_on_Si": 0.3, "share_of_its_oxygens_on_Hf": 0.4}, "Pr": {"effective_coordination_number": 5.02, "oxygen_bond_angstrom": 2.372, "share_of_its_oxygens_on_Si": 0.39, "share_of_its_oxygens_on_Hf": 0.22}}, "Si_O_Si_bridges": 40, "oxygens_on_one_Si": 16, "O_O_bonds": 0}, "structure_from_the_learned_potentials": {"cell_angstrom": [10.5, 10.5, 30.0], "elements": "O O O O O O O O Si O Si O O O Si O Si O O Si O Si O O Si Si Si O O O Si O O O Si O Si O O O Si O O O O O O O O Si Si Si Si O Si O O O O Si O O Si O Si O Si O O O Si Si Hf O O Hf Hf O O O O Hf O O O O O Hf O Hf O O O O Hf O O Hf O Hf O Hf O O O O O O Hf O O O O Hf Hf Hf O Hf O O Hf O O O Hf O Hf O O O Hf Hf O O Hf O Hf O O O Hf O Hf O O O O O O O O O Mo O Pr O O Mo O Pr Pr O Pr O O O O Mo O Mo", "tags": "00101010110110110010100000011110010101010110100010100010111100111010101121212222121221211112112121121212221122221211212211212212212211211112121111111111111111111111111111", "positions_angstrom": [[5.346, 7.885, 5.485], [6.791, 5.822, 5.886], [8.136, 9.79, 10.264], [0.037, 2.566, 6.701], [5.656, 4.642, 12.051], [3.437, 4.273, 8.12], [6.725, 8.05, 17.71], [1.665, 0.792, 5.733], [2.995, 9.242, 10.723], [7.961, 3.482, 11.987], [1.586, 2.216, 6.495], [7.242, 4.868, 9.876], [10.034, 0.021, 8.956], [2.336, 8.826, 7.231], [8.489, 0.463, 9.216], [1.797, 3.6, 9.966], [7.77, 0.373, 6.334], [4.191, 5.452, 5.861], [10.317, 0.549, 11.513], [1.474, 7.513, 7.708], [7.194, 7.795, 14.869], [8.383, 5.905, 6.155], [7.542, 0.557, 7.929], [5.347, 9.317, 7.681], [9.937, 8.491, 5.945], [5.214, 8.133, 8.796], [2.143, 9.734, 5.87], [3.655, 10.439, 11.58], [2.401, 8.756, 15.057], [3.853, 8.492, 9.605], [0.183, 9.966, 10.36], [5.153, 6.782, 7.881], [8.458, 3.424, 8.02], [5.922, 0.452, 10.744], [2.932, 2.97, 8.935], [6.943, 9.194, 12.514], [5.375, 6.476, 6.284], [7.912, 6.108, 12.086], [8.534, 5.994, 7.78], [2.384, 8.013, 11.649], [9.028, 3.075, 6.522], [8.478, 1.28, 13.264], [9.899, 4.751, 9.743], [8.937, 9.77, 6.034], [0.954, 5.807, 11.459], [9.098, 7.178, 5.408], [3.725, 9.862, 5.429], [1.899, 6.135, 6.928], [8.463, 1.806, 10.163], [8.52, 4.809, 8.89], [4.67, 3.768, 13.003], [2.922, 4.879, 6.689], [5.168, 9.394, 6.053], [10.449, 7.977, 7.399], [6.713, 9.511, 10.97], [0.84, 8.941, 5.166], [6.245, 8.238, 10.036], [1.746, 9.95, 9.986], [10.422, 8.384, 10.933], [4.543, 1.244, 11.12], [6.382, 10.398, 5.62], [2.355, 1.893, 7.881], [1.166, 7.284, 10.813], [3.991, 2.133, 9.867], [7.859, 9.247, 17.859], [8.192, 1.866, 5.826], [3.002, 5.411, 17.575], [2.261, 3.598, 5.897], [1.551, 7.108, 9.268], [8.988, 4.465, 5.67], [0.596, 4.347, 10.746], [7.166, 4.845, 11.507], [3.968, 2.402, 24.409], [9.404, 7.802, 20.947], [2.678, 4.155, 24.779], [1.633, 2.682, 16.886], [1.302, 4.154, 23.309], [0.18, 9.404, 23.012], [7.96, 5.897, 22.818], [7.954, 9.399, 22.818], [9.181, 8.854, 18.716], [3.964, 9.402, 24.41], [8.126, 4.558, 14.773], [5.433, 5.903, 23.011], [5.118, 7.652, 24.83], [6.842, 5.804, 19.151], [2.706, 9.402, 22.826], [5.519, 7.55, 19.487], [3.492, 3.796, 17.399], [0.193, 4.198, 19.597], [4.616, 9.386, 19.26], [7.924, 7.651, 24.77], [6.811, 0.602, 21.258], [4.073, 4.132, 20.824], [1.301, 7.655, 23.311], [6.814, 7.711, 21.012], [2.673, 0.652, 24.781], [2.933, 9.438, 20.703], [1.525, 7.454, 21.106], [3.97, 5.902, 24.407], [9.371, 0.702, 20.825], [6.553, 4.153, 23.304], [1.669, 0.678, 21.179], [10.365, 7.655, 24.834], [5.12, 4.152, 24.832], [2.676, 7.655, 24.782], [5.611, 1.305, 16.282], [1.564, 4.136, 21.142], [9.213, 9.402, 24.402], [2.71, 5.906, 22.826], [0.182, 2.404, 23.013], [5.429, 9.404, 23.014], [4.101, 0.649, 21.081], [9.214, 2.403, 24.402], [5.609, 4.035, 19.492], [5.531, 0.715, 19.688], [5.116, 0.653, 24.834], [2.82, 2.283, 20.651], [7.923, 0.655, 24.767], [10.363, 0.653, 24.831], [0.337, 7.77, 19.381], [6.784, 2.379, 19.345], [7.926, 4.155, 24.78], [1.702, 9.208, 19.219], [6.546, 0.654, 23.302], [7.956, 2.411, 22.819], [8.362, 9.589, 20.757], [0.185, 5.905, 23.018], [10.367, 4.151, 24.833], [0.629, 8.113, 17.069], [1.299, 0.654, 23.309], [9.214, 5.901, 24.405], [10.487, 5.95, 14.381], [9.428, 2.878, 19.008], [6.548, 7.654, 23.301], [4.067, 7.532, 20.9], [2.959, 5.853, 20.721], [4.309, 2.226, 19.139], [1.899, 5.785, 18.857], [2.708, 2.4, 22.827], [8.262, 5.972, 20.706], [5.43, 2.404, 23.013], [8.34, 2.421, 20.65], [6.804, 4.223, 21.149], [9.787, 5.959, 19.286], [4.65, 2.229, 12.406], [1.205, 0.592, 16.509], [8.078, 10.019, 16.487], [5.911, 3.919, 17.208], [3.193, 2.255, 15.612], [4.31, 5.862, 18.839], [10.355, 3.147, 15.909], [0.977, 9.384, 15.898], [9.068, 5.712, 16.878], [6.635, 6.124, 16.408], [3.325, 4.565, 13.267], [3.792, 6.272, 16.394], [9.138, 2.068, 11.889], [9.353, 4.23, 21.131], [2.389, 6.23, 14.565], [6.778, 10.067, 14.781], [1.609, 2.734, 18.868], [8.84, 7.658, 13.289], [1.614, 4.893, 16.503], [7.19, 10.122, 19.048], [10.214, 9.273, 14.654], [5.371, 3.581, 14.534], [9.665, 4.789, 15.54], [0.081, 3.3, 11.919], [4.838, 2.86, 16.16]]}, "structure_after_r2SCAN": {"cell_angstrom": [10.5, 10.5, 30.0], "elements": "O O O O O O O O Si O Si O O O Si O Si O O Si O Si O O Si Si Si O O O Si O O O Si O Si O O O Si O O O O O O O O Si Si Si Si O Si O O O O Si O O Si O Si O Si O O O Si Si Hf O O Hf Hf O O O O Hf O O O O O Hf O Hf O O O O Hf O O Hf O Hf O Hf O O O O O O Hf O O O O Hf Hf Hf O Hf O O Hf O O O Hf O Hf O O O Hf Hf O O Hf O Hf O O O Hf O Hf O O O O O O O O O Mo O Pr O O Mo O Pr Pr O Pr O O O O Mo O Mo", "tags": "00101010110110110010100000011110010101010110100010100010111100111010101121212222121221211112112121121212221122221211212211212212212211211112121111111111111111111111111111", "positions_angstrom": [[5.346, 7.885, 5.485], [6.791, 5.822, 5.886], [8.182, 9.774, 10.177], [0.037, 2.566, 6.701], [5.777, 4.675, 12.153], [3.437, 4.273, 8.12], [7.223, 8.34, 17.375], [1.665, 0.792, 5.733], [3.027, 9.275, 10.72], [8.055, 3.538, 11.956], [1.586, 2.216, 6.495], [7.19, 4.757, 9.805], [10.07, 0.077, 8.915], [2.336, 8.826, 7.231], [8.52, 0.509, 9.205], [1.786, 3.602, 9.928], [7.77, 0.373, 6.334], [4.191, 5.452, 5.861], [10.349, 0.601, 11.453], [1.474, 7.513, 7.708], [7.372, 8.007, 14.698], [8.383, 5.905, 6.155], [7.542, 0.557, 7.929], [5.347, 9.317, 7.681], [9.937, 8.491, 5.945], [5.214, 8.133, 8.796], [2.143, 9.734, 5.87], [3.701, 10.471, 11.551], [2.557, 9.094, 14.548], [3.861, 8.492, 9.605], [0.21, 10.004, 10.318], [5.153, 6.782, 7.881], [8.458, 3.424, 8.02], [5.942, 0.451, 10.615], [2.932, 2.97, 8.935], [7.016, 9.29, 12.438], [5.375, 6.476, 6.284], [7.986, 6.216, 11.732], [8.534, 5.994, 7.78], [2.411, 8.026, 11.632], [9.028, 3.075, 6.522], [8.58, 1.343, 13.273], [9.9, 4.757, 9.732], [8.937, 9.77, 6.034], [0.998, 5.826, 11.397], [9.098, 7.178, 5.408], [3.725, 9.862, 5.429], [1.899, 6.135, 6.928], [8.48, 1.833, 10.16], [8.52, 4.809, 8.89], [4.828, 3.729, 13.119], [2.922, 4.879, 6.689], [5.168, 9.394, 6.053], [10.449, 7.977, 7.399], [6.757, 9.539, 10.899], [0.84, 8.941, 5.166], [6.267, 8.244, 10.005], [1.778, 9.963, 9.972], [10.452, 8.412, 10.87], [4.606, 1.272, 11.083], [6.382, 10.398, 5.62], [2.355, 1.893, 7.881], [1.189, 7.31, 10.786], [4.006, 2.149, 9.841], [8.386, 9.502, 17.462], [8.192, 1.866, 5.826], [3.416, 5.794, 17.24], [2.261, 3.598, 5.897], [1.59, 7.117, 9.251], [8.988, 4.465, 5.67], [0.614, 4.366, 10.723], [7.211, 4.876, 11.447], [4.389, 2.684, 23.97], [9.86, 8.089, 20.585], [3.1, 4.438, 24.34], [1.871, 3.002, 16.402], [1.723, 4.436, 22.87], [0.601, 9.687, 22.573], [8.381, 6.18, 22.379], [8.375, 9.681, 22.378], [9.652, 9.123, 18.392], [4.385, 9.684, 23.97], [8.587, 5.29, 14.364], [5.854, 6.185, 22.572], [5.539, 7.934, 24.391], [7.273, 6.101, 18.737], [3.127, 9.685, 22.387], [5.951, 7.838, 19.067], [3.655, 4.229, 16.819], [0.571, 4.486, 19.154], [5.098, 9.648, 18.824], [8.345, 7.933, 24.331], [7.19, 0.846, 20.775], [4.457, 4.324, 20.265], [1.722, 7.937, 22.871], [7.254, 8.003, 20.583], [3.094, 0.935, 24.341], [3.418, 9.756, 20.247], [1.954, 7.699, 20.683], [4.391, 6.184, 23.968], [9.81, 0.999, 20.457], [6.974, 4.436, 22.865], [2.104, 0.958, 20.735], [10.786, 7.937, 24.395], [5.541, 4.435, 24.392], [3.097, 7.938, 24.343], [6.078, 1.26, 16.444], [1.972, 4.422, 20.685], [9.634, 9.684, 23.962], [3.131, 6.188, 22.386], [0.603, 2.687, 22.574], [5.85, 9.687, 22.575], [4.521, 1.08, 20.371], [9.636, 2.686, 23.963], [6.092, 4.388, 19.081], [6.04, 0.996, 19.062], [5.537, 0.936, 24.394], [3.144, 2.581, 20.158], [8.344, 0.937, 24.327], [10.784, 0.936, 24.391], [0.792, 8.041, 18.969], [7.179, 2.706, 18.969], [8.347, 4.438, 24.34], [2.201, 9.452, 18.797], [6.967, 0.936, 22.862], [8.378, 2.694, 22.379], [8.811, 9.881, 20.348], [0.606, 6.188, 22.578], [10.788, 4.434, 24.393], [0.867, 8.432, 16.597], [1.72, 0.936, 22.869], [9.635, 6.184, 23.965], [10.88, 6.417, 14.104], [9.821, 3.15, 18.56], [6.97, 7.936, 22.861], [4.498, 7.8, 20.475], [3.359, 6.14, 20.306], [4.76, 2.496, 18.247], [2.262, 6.099, 18.437], [3.129, 2.682, 22.388], [8.711, 6.291, 20.318], [5.851, 2.687, 22.574], [8.773, 2.685, 20.239], [7.234, 4.566, 20.735], [10.213, 6.266, 18.924], [4.776, 2.248, 12.35], [1.268, 0.883, 15.909], [8.718, 10.208, 16.094], [6.235, 4.201, 16.907], [3.544, 2.09, 15.717], [4.714, 6.145, 18.406], [10.559, 3.359, 15.326], [1.087, 9.664, 15.348], [9.474, 5.769, 16.711], [7.195, 6.254, 16.172], [3.474, 4.544, 13.333], [3.905, 6.777, 16.075], [9.208, 2.118, 11.879], [9.78, 4.49, 20.706], [2.682, 6.568, 14.203], [7.069, 10.262, 14.641], [1.989, 2.994, 18.395], [8.949, 7.615, 13.156], [1.629, 5.143, 16.045], [7.726, 10.46, 18.59], [10.368, 9.424, 14.058], [5.521, 3.386, 14.569], [10.173, 5.126, 15.245], [0.156, 3.335, 11.917], [5.113, 2.767, 16.391]]}, "notes_on_the_results": {"known_limit": "Where our DFT code holds a lanthanide's 4f shell in the core, it uses pslibrary's PAW files with an added f projector. That projector was set by agreement with VASP, so a repeat in VASP isn't wholly independent. "}, "run_times": ["melt and quench of 2 cells with the learned potential PET-MAD, 64 runs (170 atoms): 4,188 to 8,327 s each on 4 vCPUs (AMD EPYC).", "r²SCAN relaxation in our DFT code, 128 runs (170 atoms): 178 to 1,289 s each on 16 vCPUs (AMD EPYC, Intel Xeon).", "HSE06 single point in our DFT code, 4 runs (170 atoms): 519 to 1,327 s each on 16 vCPUs (AMD EPYC, Intel Xeon)."]}